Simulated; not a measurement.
{"reaction": "[AgCl(H₂O)₃] + Cl⁻ ⇌ [AgCl₂]⁻ + 3 H₂O", "what": "Binding of Cl⁻, to give Ag(I) with 2 × chloride, at a net charge of −1", "ligand": {"name": "chloride", "as_a_neutral_molecule": "HCl", "SMILES_without_its_movable_protons,_and_with_its_donors_numbered": "[Cl-:1]"}, "about": "An equilibrium in water at 25 °C and infinite dilution, of the sort that decides what wet etches, cleans and polishes dissolve and keep in solution. A complex here has one central atom, and is given in its lowest form found, with whatever number of bound waters that has. Ions and ligands are crossed to fill series, so many of these species would really precipitate, polymerise or react further, or form too slowly to be seen, and none of that is considered.", "series": ["Binding of Cl⁻, to give M(I) with 2 × chloride, at a net charge of −1", "Binding of L, with a charge of −1, to give Ag(I) with 2 × L, at a net charge of −1", "Binding of Cl⁻, to give Ag(I) with n × chloride, at a net charge of +1 − n"], "method": {"solvent": "There are two models of the water, both inside a continuum. The fuller one gives each solute 12 explicit outer waters, beyond any that are bound to its centre. The other has no outer waters. The continuum has no hydrogen bonds, and hydrates small or highly charged ions too weakly, so without outer waters a reaction that neutralises charge is often too favourable by many powers of ten.", "structures": "The learned potential OrbMol-v2, with a cheap continuum and corrections from DFT, searched the number of bound waters, the donors, the protons' places, the shape and the conformation. The lowest forms were then relaxed in B3LYP-D4 by PySCF, in C-PCM water with SMD's radii, with def2-SVP on H to F, def2-TZVP on heavier atoms (less the main groups' f functions), and diffuse functions on N, chalcogens and halogens. They were ranked by their free energy in ωB97M-V, the main method, less 8 kJ/mol for each bound water, which is our estimate of its gain from outer waters. The lowest was given outer waters, as were any close second and any likely form with one or two more bound waters, which may last only among outer ones. The lowest of those was then taken, by that method and the potential's vibrations, or by DFT's own where those were in doubt. It's used in every method. The model with no outer waters uses the form from which that cluster was begun, which needn't be its own lowest. Except under its clusters, a species is described below as it is with no outer waters.", "outer_waters": "The learned potential searched about 250 arrangements of the outer waters on that form, and B3LYP-D4 relaxed the whole of the likeliest cluster in which the solute keeps its protons and ligands. Its vibrations are from one-sided differences of DFT's forces, less the potential's estimate of their anharmonic error. A solute X has the chemical potential of X(H₂O)₁₂, less that of (H₂O)₁₂ at a twelfth of the liquid's concentration. One minimum so stands for the liquid's many arrangements. Bound waters may come off as it relaxes, which leaves more than 12 outer ones, and those further ones are subtracted at water's own chemical potential. The solute's conformation isn't searched again among the waters, so it may keep an inner hydrogen bond that they would really open. A free ligand, or an ion with only water's ligands, usually has the mean of two or three independent searches. Any CCSD(T) value with outer waters is ωB97M-V's, plus what CCSD(T) changes in the reaction without them, in which each proton is for this counted as H₃O⁺ less H₂O. There is none if a species has another form among the waters.", "free_energies": "All methods share the terms for nuclear motion: a rigid rotor with B3LYP-D4's unscaled harmonic vibrations, from differences of its forces, with Grimme's free-rotor entropy for modes under about 100 cm⁻¹. Small imaginary wavenumbers, which waters' nearly free turns often give, count as real. The terms include the spin's multiplicity and the symmetry number, which for a complex and its clusters is that of its donors on the nearest ideal polyhedron, halved if it's chiral and its ligand isn't. A linear complex has the whole molecule's, if that is larger. Other forms, conformers and orbital degeneracy aren't counted. Solutes are at 1 mol/L, and water is the pure liquid.", "energies": "Final energies are single points by PySCF, in the def2-TZVPD basis with density fitting, in SMD's continuum of water at 25 °C, with SMD18's radii for Br and I and at least 2 Å for each metal. Elements past Kr have def2's scalar-relativistic core potentials, and there is no other relativity, no spin–orbit coupling and no counterpoise correction. The second continuum is C-PCM, with 1.2 times the van der Waals radii (1.32 Å for H, and at least 2.4 Å for metals) and no surface tensions. The values in a vacuum are on the same structures. There most ions with two or more negative charges don't bind their last electrons, which only the basis holds in. CCSD(T) is a composite estimate of its basis limit in a vacuum, with ωB97M-V's solvation energy added: Hartree–Fock in quadruple zeta, MP2's correlation extrapolated from triple and quadruple zeta (both by PySCF), and Psi4's DLPNO-CCSD(T) less its local MP2 in triple zeta, with its normal cut-offs, but for a tight one on pairs and looser ones on triples. The bases are jun-cc-pV(n+d)Z for H, B to F and Al to Cl, cc-pwCVnZ for the d block, and aug-cc-pwCVnZ less its highest diffuse shell for the heavier p block, with core potentials from Cu on. The d block's outer cores and the heavier p block's d shells are correlated, and other cores are frozen. On 14 small reactions of ours, the local approximation was 0.014 eV (0.6% of their mean size) from canonical CCSD(T) on average, and at most 0.04 eV (3%), and bound every complex a little too weakly.", "water": "With outer waters, a water molecule's chemical potential is the step from (H₂O)₁₂ to (H₂O)₁₃, by the means of about 16 searches of each. Without them, it's that of one molecule in the continuum, at 55.34 mol/L.", "properties": "Charges, spins and Wiberg's bond orders are of ωB97M-V's orbitals in SMD, in intrinsic atomic orbitals that are built on the free atoms' Hartree–Fock orbitals. The frontier levels are that calculation's too, where the lowest empty one is often a diffuse state, and the dipole is about the centre of mass.", "tests": "Of 464 species that were searched again with twice the starts, 13 came out over 14 kJ/mol lower with outer waters, which is 2.5 powers of ten in a constant, and 13 as much higher. The largest fall was 25 kJ/mol. Of 925 searches of outer waters on ions that had several, 1 ended over 25 kJ/mol above their middle one, or the lower of two. Such a stray is left out, but wouldn't be noticed in a complex with a ligand, which nearly always has only one. In 189 reactions with no outer waters, ωB97M-V/def2-QZVPPD was 2.9 kJ/mol from the main method on average (4.2% of their free energies' mean size). In 189 reactions with no outer waters, ωB97M-V by Psi4 was 0.9 kJ/mol from the main method on average (1.3% of their free energies' mean size).", "runs": "The runs below include those on rival forms, whose warnings needn't apply to the forms that are used."}, "results": [{"model": "with 12 outer waters", "equation": "[AgCl(H₂O)₃] + Cl⁻ ⇌ [AgCl₂]⁻ + 3 H₂O", "known_error": "Against 553 binding constants that were measured, or follow from measured constants, ωB97M-V's values with 12 outer waters were 2.5 powers of ten off on average (50% of their mean size), with a mean error of +1.8. The other methods' average misses were: PBE0-D3(BJ) 3.3, r²SCAN-D4 2.9, CCSD(T) 2.5 (on 131). Between like-charged cases that differ only in the ion or the ligand, the 2741 changes were off by 67% of their measured mean size, and 92% of the 1754 of a power of ten or more had the right sign. Within one oxidation state, the 2708 changes were off by 67% of their measured mean size, and 92% of the 1736 of a power of ten or more had the right sign. The check of ωB97M-V, whose marks were 2 powers of ten, 50% and 85%, was missed. For the 270 with a ligand that we class, like this one, as binding by one donor, the mean error was +0.3, with a standard deviation of 1.9. For the 16 with this case's charges, the mean error was −0.1, with a standard deviation of 2.0. For the 23 with this ion, the mean error was +0.3, with a standard deviation of 2.7. For the 39 with this ligand, the mean error was −1.0, with a standard deviation of 2.0.", "scatter": "Independent searches of one solute's outer waters scatter by about 6 kJ/mol, which here is a standard deviation of about 1.5 in the value.", "log₁₀ K of binding": {"ωB97M-V": 1.9, "PBE0-D3(BJ)": 3.6, "r²SCAN-D4": 2.7}, "agreement": "The 3 methods agree in sign, and span 1.7, or 89% of ωB97M-V's value. They share the structures and the model of the water, whose errors aren't in that spread."}, {"model": "with no outer waters", "equation": "[AgCl(H₂O)₂] + Cl⁻ ⇌ [AgCl₂]⁻ + 2 H₂O", "known_error": "Against 553 binding constants that were measured, or follow from measured constants, ωB97M-V's values with no outer waters were 9.3 powers of ten off on average (185% of their mean size), with a mean error of +9.3. The other methods' average misses were: PBE0-D3(BJ) 10.0, r²SCAN-D4 10.1, LC-ωPBE-D3(BJ) 10.4, CCSD(T) 9.1 (on 188). Between like-charged cases that differ only in the ion or the ligand, the 2741 changes were off by 121% of their measured mean size, and 93% of the 1754 of a power of ten or more had the right sign. Within one oxidation state, the 2708 changes were off by 120% of their measured mean size, and 93% of the 1736 of a power of ten or more had the right sign. The check of ωB97M-V, whose marks were 2 powers of ten, 50% and 85%, was missed. For the 270 with a ligand that we class, like this one, as binding by one donor, the mean error was +6.9, with a standard deviation of 5.1. For the 16 with this case's charges, the mean error was +8.7, with a standard deviation of 4.2. For the 23 with this ion, the mean error was +4.9, with a standard deviation of 3.1. For the 39 with this ligand, the mean error was +8.3, with a standard deviation of 4.2.", "log₁₀ K of binding": {"ωB97M-V": 10.8, "PBE0-D3(BJ)": 12.2, "r²SCAN-D4": 11.9, "LC-ωPBE-D3(BJ)": 11.9, "CCSD(T)": 12.9}, "agreement": "The 5 methods agree in sign, and span 2.1, or 19% of ωB97M-V's value. They share the structures and the model of the water, whose errors aren't in that spread.", "in_another_continuum": {"ωB97M-V in C-PCM": 8.2}}], "free_energy's_parts_kJ_per_mol": {"ωB97M-V energy in a vacuum": -181.9, "ωB97M-V SMD solvation": 131.8, "B3LYP-D4 nuclear motion, with spin and symmetry": -11.5, "total with no outer waters": -61.7, "ωB97M-V change to the model with outer waters": 50.7, "total with 12 outer waters": -11.0}, "species": [{"species": "[AgCl(H₂O)₂]", "spin": "singlet", "coordination_number": 3, "shape": "distorted T-shaped", "opposite_each_other": ["Cl and H₂O"], "bonds_to_the_centre": [{"donor": "Cl", "B3LYP-D4_lengths_Å": [2.389], "ωB97M-V_bond_orders": [0.36]}, {"donor": "H₂O", "B3LYP-D4_lengths_Å": [2.267, 2.629], "ωB97M-V_bond_orders": [0.14, 0.05]}], "ωB97M-V_charges_e": {"Ag": 0.68, "Cl": -0.79, "H₂O, on average": 0.05}, "most_positive_proton": {"on": "O", "ωB97M-V_charge_e": 0.433, "B3LYP-D4_bond_length_Å": 0.971}, "ωB97M-V_levels_eV": {"highest filled": -9.413, "lowest empty": 0.415}, "ωB97M-V_dipole_D": 13.39, "ωB97M-V_SMD_solvation_energy_kJ_per_mol": -122.5, "CCSD_T1_diagnostic": 0.0122, "B3LYP-D4_zero_point_energy_kJ_per_mol": 124.3, "symmetry_number": 1, "searched": {"relaxations by the learned potential": 264, "constitutions ranked by DFT": 8, "forms that DFT began to relax": 7}, "other_forms": [{"form": "[AgCl(H₂O)]", "spin": "singlet", "shape": "linear", "donors": {"Cl": 1, "H₂O": 1}, "free_energy_above_it_with_no_outer_waters_kJ_per_mol": {"ωB97M-V": -3.3, "PBE0-D3(BJ)": -5.6, "r²SCAN-D4": -1.9, "LC-ωPBE-D3(BJ)": -6.4}}], "forms_compared_with_outer_waters": {"about": "Each is from its own search, and as DFT left it. Their free energies are by ωB97M-V and the learned potential's vibrations, and are unsure by about 10 kJ/mol. ", "forms": [{"form": "[AgCl(H₂O)₃]", "spin": "singlet", "shape": "tetrahedral", "donors": {"Cl": 1, "H₂O": 3}, "free_energy_kJ_per_mol": 0}, {"form": "[AgCl(H₂O)₂]", "spin": "singlet", "shape": "T-shaped", "donors": {"Cl": 1, "H₂O": 2}, "free_energy_kJ_per_mol": 20}, {"form": "[AgCl(H₂O)]", "spin": "singlet", "shape": "linear", "donors": {"Cl": 1, "H₂O": 1}, "free_energy_kJ_per_mol": 22}]}, "its_clusters_with_outer_waters": [{"its_form_in_this_cluster": {"form": "[AgCl(H₂O)₃]", "spin": "singlet", "shape": "tetrahedral", "donors": {"Cl": 1, "H₂O": 3}}, "hydrogen_bonds_given_to_the_outer_waters": 5, "hydrogen_bonds_taken_from_them": 5, "ωB97M-V_charge_on_them_e": 0.03, "B3LYP-D4_bonds_to_the_centre_Å": {"Cl": [2.482], "H₂O": [2.438, 2.459, 2.56]}, "ωB97M-V_chemical_potential_less_that_with_no_outer_waters_kJ_per_mol": -1.2}]}, {"species": "Cl⁻", "spin": "singlet", "ωB97M-V_most_negative_donor's_charge_e": -1.0, "ωB97M-V_levels_eV": {"highest filled": -8.9, "lowest empty": 2.17}, "ωB97M-V_dipole_D": 0.0, "ωB97M-V_SMD_solvation_energy_kJ_per_mol": -269.7, "CCSD_T1_diagnostic": 0.0066, "B3LYP-D4_zero_point_energy_kJ_per_mol": 0.0, "symmetry_number": 1, "its_clusters_with_outer_waters": [{"hydrogen_bonds_given_to_the_outer_waters": 0, "hydrogen_bonds_taken_from_them": 4, "ωB97M-V_charge_on_them_e": -0.25, "ωB97M-V_chemical_potential_less_that_with_no_outer_waters_kJ_per_mol": -32.2}, {"hydrogen_bonds_given_to_the_outer_waters": 0, "hydrogen_bonds_taken_from_them": 4, "ωB97M-V_charge_on_them_e": -0.27, "ωB97M-V_chemical_potential_less_that_with_no_outer_waters_kJ_per_mol": -30.5}, {"hydrogen_bonds_given_to_the_outer_waters": 0, "hydrogen_bonds_taken_from_them": 4, "ωB97M-V_charge_on_them_e": -0.26, "ωB97M-V_chemical_potential_less_that_with_no_outer_waters_kJ_per_mol": -31.9}]}, {"species": "[AgCl₂]⁻", "spin": "singlet", "coordination_number": 2, "shape": "linear", "bonds_to_the_centre": [{"donor": "Cl", "B3LYP-D4_lengths_Å": [2.374, 2.374], "ωB97M-V_bond_orders": [0.33, 0.33]}], "ωB97M-V_charges_e": {"Ag": 0.58, "Cl, on average": -0.79}, "ωB97M-V_levels_eV": {"highest filled": -9.376, "lowest empty": 0.691}, "ωB97M-V_dipole_D": 0.0, "ωB97M-V_SMD_solvation_energy_kJ_per_mol": -198.8, "CCSD_T1_diagnostic": 0.0121, "B3LYP-D4_zero_point_energy_kJ_per_mol": 4.2, "B3LYP-D4_symmetric_stretch_of_the_bonds_to_the_centre_cm⁻¹": 238, "symmetry_number": 2, "searched": {"relaxations by the learned potential": 264, "constitutions ranked by DFT": 6, "forms that DFT began to relax": 6}, "B3LYP-D4_harmonic_wavenumbers_cm⁻¹": "75 77 238 305", "B3LYP-D4_atoms_Å": "Ag 0.000 0.000 0.000; Cl -0.277 1.365 1.922; Cl 0.278 -1.363 -1.923", "its_clusters_with_outer_waters": [{"hydrogen_bonds_given_to_the_outer_waters": 0, "hydrogen_bonds_taken_from_them": 5, "ωB97M-V_charge_on_them_e": -0.23, "B3LYP-D4_bonds_to_the_centre_Å": {"Cl": [2.396, 2.407]}, "ωB97M-V_chemical_potential_less_that_with_no_outer_waters_kJ_per_mol": -0.1}], "the_first_cluster's_B3LYP-D4_atoms_Å": "Ag 0.000 0.000 0.000; Cl 0.745 1.673 1.562; Cl -0.987 -1.643 -1.438; O -2.276 2.667 0.497; H -1.389 2.433 0.828; H -2.851 2.641 1.303; O -1.451 4.160 -1.723; H -1.865 3.771 -0.923; H -1.722 3.550 -2.447; O -2.215 2.162 -3.526; H -2.892 2.319 -4.202; H -2.672 1.660 -2.797; O -3.688 2.335 2.815; H -3.778 3.125 3.369; H -2.961 1.810 3.231; O 3.865 2.620 -4.038; H 4.711 2.174 -3.886; H 3.187 2.047 -3.592; O 3.383 4.679 -2.197; H 2.572 4.310 -1.780; H 3.627 4.006 -2.874; O 1.120 3.460 -1.145; H 0.195 3.742 -1.373; H 1.056 3.064 -0.256; O -1.548 0.867 3.753; H -0.828 1.060 3.119; H -1.707 -0.085 3.657; O 1.962 1.274 -2.651; H 1.187 0.928 -3.154; H 1.610 2.027 -2.122; O -3.202 0.838 -1.383; H -2.854 1.424 -0.668; H -2.640 0.040 -1.352; O 5.366 4.860 -0.310; H 4.652 4.762 -0.989; H 5.620 3.953 -0.088; O -0.244 0.251 -3.968; H -0.500 -0.402 -3.287; H -0.939 0.947 -3.901"}], "run_times": ["a search by a learned potential (OrbMol-v2, with a cheap continuum), with single points by B3LYP-D4 in C-PCM water in PySCF, 3 runs (3 to 11 atoms): 18 to 48 s each on 8 vCPUs (AMD EPYC, Intel Xeon).", "relaxation of the likeliest forms by B3LYP-D4 in C-PCM water, in PySCF, 5 runs (3 to 11 atoms): 17 to 154 s each on 4 vCPUs (AMD EPYC, Intel Xeon).", "a search by a learned potential (OrbMol-v2, with a cheap continuum), with single points and forces by B3LYP-D4 in C-PCM water in PySCF, 2 runs (9 to 11 atoms): 74 to 84 s each on 8 vCPUs (AMD EPYC, Intel Xeon).", "vibrations by B3LYP-D4 in C-PCM water, in PySCF, 4 runs (3 to 8 atoms): 5 to 83 s each on 4 vCPUs (AMD EPYC).", "def2-TZVPD single points in PySCF, in four functionals in SMD water, and in ωB97M-V also in C-PCM and a vacuum, 6 runs (1 to 8 atoms): 9 to 107 s each on 4 vCPUs (AMD EPYC).", "a search for forms with more bound waters by a learned potential (OrbMol-v2, with a cheap continuum), with single points by B3LYP-D4 in C-PCM water in PySCF, 2 runs (9 to 11 atoms): 34 to 35 s each on 8 vCPUs (AMD EPYC, Intel Xeon).", "a search of outer waters by a learned potential (OrbMol-v2, with a cheap continuum), 8 runs (37 to 47 atoms): 286 to 768 s each on 32 vCPUs (AMD EPYC, Intel Xeon).", "relaxation with outer waters by B3LYP-D4 in C-PCM water, in PySCF, 8 runs (37 to 47 atoms): 310 to 782 s each on 16 vCPUs (AMD EPYC, Intel Xeon).", "def2-TZVPD single points in PySCF, in three functionals in SMD water, 3 runs (42 to 47 atoms): 511 to 688 s each on 16 vCPUs (AMD EPYC, Intel Xeon).", "def2-TZVPD single points in PySCF, in three functionals in SMD water, 5 runs (37 to 41 atoms): 535 to 875 s each on 8 vCPUs (AMD EPYC, Intel Xeon).", "vibrations with outer waters by B3LYP-D4 in C-PCM water, in PySCF, 6 runs (37 to 47 atoms): 642 to 1,099 s each on 32 vCPUs (AMD EPYC).", "single point by B3LYP-D4 in C-PCM water, in PySCF (1 atoms): 11 s on 4 vCPUs (AMD EPYC)."]}